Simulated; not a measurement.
{"material": "amorphous Al₆₀Hf₁₈Ti₁₄La₈ oxide", "family": "amorphous high-κ oxides", "design": {"base": "Al", "second": "Hf", "second_percent": 18, "third": "Ti", "third_percent": 14, "fourth": "La", "fourth_percent": 8, "nitrogen": 0}, "nominal_atomic_percent": {"Al": 22.56, "Hf": 6.77, "La": 3.01, "O": 62.41, "Ti": 5.26}, "method": "One cell of this glass, which learned potentials quenched from the melt and DFT then relaxed. One cell's values scatter about the glass's. Springs kept the hot anions from pairing. So fast a quench leaves more disorder than a real glass has, and the composition may really crystallise or unmix. VASP then calculated the cells in r²SCAN+rVV10 at one k-point, without spin. A cell counts as relaxed if no force is over 0.15 eV/Å. A learned potential proposes how the ions follow a strain or a field, and directions in which it slides are pinned. That can leave one cell's modulus a fifth too high. The moduli are Voigt's averages, an upper bound. Neighbours are counted within 1.32 times the cation's usual distance to its three nearest anions, and their means are over the cations. The mean bond length averages each kind of bond's median. The formation energy is from the elements' crystals and molecules, whose runs had their own cutoff and k-meshes, with no correction. The electrons' responses are plain r²SCAN's. The spectrum is of independent electrons on a finer mesh, with the empty bands raised by HSE06's shift. Tauc's line is fitted where α is 30,000 to 200,000 per cm, and no gap is given where it ends well below the cells' lowest transitions. The index is at 633 nm, from ε∞ in a finite field, with that spectrum's dispersion.", "check_against_measurements": {"summary": "Against measurements on dense films and bulk glasses of oxides and oxynitrides, this method's mean error, and its root-mean-square error in a change, were: density 1% low and 5% (45 cases); Young's modulus 18% low and 21% (29 cases); index 1% high and 3% (34 cases); dielectric constant κ 3% low and 37% (76 cases); Tauc gap 13% low and 23% (31 cases, and 1 with no value). Over amorphous materials of all sorts, they were 1% high and 2% for 50 bond lengths, and 1% high and 13% for 53 coordination numbers. No formation energy or thermal conductivity was compared.", "properties": {"density": {"bar": "met", "least_change_taken_as_resolved": "12%"}, "Young's modulus": {"bar": "missed, with an error in a change of 21% (23% among films), against a bar of 11% and 64% for predicting no change", "least_change_taken_as_resolved": "26%"}, "refractive index": {"bar": "missed, with an error in a change of 4.1% among films, against a bar of 3.5% and 19% for predicting no change", "least_change_taken_as_resolved": "7%"}, "dielectric constant κ": {"bar": "missed, with an error in a change of 37% (45% among films), against a bar of 15% and 90% for predicting no change", "least_change_taken_as_resolved": "57%"}, "Tauc gap": {"bar": "missed, with an error in a change of 23%, against a bar of 9% and 39% for predicting no change", "least_change_taken_as_resolved": "26%"}, "mean bond length": {"bar": "missed, with an error in a change of 2.7% among films, against a bar of 2% and 22% for predicting no change", "least_change_taken_as_resolved": "4%"}, "mean coordination number": {"bar": "missed, with an error in a change of 13% (15% among films), against a bar of 10% and 69% for predicting no change", "least_change_taken_as_resolved": "17%"}}}, "atoms_in_the_cell": {"Al": 23, "Hf": 7, "La": 3, "O": 63, "Ti": 5}, "density_g_per_cm3": 4.967, "youngs_modulus_gpa": 124.734, "mean_coordination": 5.158, "mean_bond_length_angstrom": 1.962, "formation_energy_ev_per_atom": -3.378, "static_dielectric_constant": 13.751, "refractive_index": 1.887, "tauc_gap_ev": 4.421, "bulk_modulus_gpa": 101.92, "shear_modulus_gpa": 48.122, "electronic_dielectric_constant": 3.47, "hse06_gap_between_levels_at_gamma_ev": 4.601, "failures": [], "structure_from_the_learned_potential": {"cubic_cell_side_angstrom": 10.606, "positions_angstrom": {"Al": [[3.351, 10.49, 5.759], [2.086, 4.651, 3.564], [4.452, 2.308, 4.023], [0.848, 1.857, 6.206], [3.302, 8.274, 8.114], [6.526, 0.446, 4.534], [2.043, 1.738, 2.96], [9.725, 3.95, 3.632], [8.297, 0.183, 7.362], [9.828, 1.011, 4.214], [2.252, 7.011, 1.742], [9.941, 6.8, 2.128], [7.967, 8.547, 9.511], [10.112, 9.003, 5.789], [0.203, 9.764, 8.892], [1.745, 4.051, 8.543], [7.119, 6.475, 0.382], [2.831, 0.494, 8.395], [1.352, 4.377, 0.932], [9.028, 3.067, 6.763], [4.128, 9.899, 2.87], [1.6, 1.029, 0.451], [0.518, 9.38, 2.822]], "Hf": [[7.645, 9.297, 2.329], [5.36, 6.548, 3.329], [9.723, 2.488, 9.547], [2.594, 7.737, 4.875], [7.661, 2.048, 2.055], [5.599, 2.102, 6.868], [6.942, 4.674, 8.479]], "La": [[4.59, 4.111, 0.69], [5.721, 0.607, 10.099], [10.038, 6.179, 9.5]], "O": [[9.095, 6.37, 6.447], [0.698, 6.295, 1.02], [1.794, 5.658, 4.947], [1.041, 1.665, 4.438], [8.45, 8.632, 5.326], [6.978, 0.629, 6.238], [9.762, 8.574, 9.614], [9.579, 2.249, 3.016], [1.97, 9.465, 8.637], [10.061, 4.029, 5.457], [7.088, 8.386, 0.466], [2.878, 9.716, 4.229], [3.037, 6.645, 7.574], [3.726, 1.079, 2.843], [8.574, 2.708, 0.433], [2.598, 4.45, 10.105], [2.837, 7.663, 0.246], [8.578, 1.741, 8.1], [3.117, 3.862, 7.412], [1.711, 2.553, 1.355], [4.647, 0.944, 5.262], [7.439, 9.927, 8.637], [7.325, 3.413, 6.284], [7.559, 0.257, 1.11], [2.133, 0.758, 6.741], [6.68, 5.855, 4.994], [5.936, 2.898, 8.662], [4.918, 3.468, 5.476], [0.755, 7.775, 5.898], [5.422, 6.584, 1.148], [3.81, 7.86, 2.814], [5.5, 5.53, 7.489], [0.558, 4.382, 2.722], [8.721, 6.2, 1.025], [1.309, 0.103, 1.965], [10.571, 9.976, 4.382], [5.379, 4.574, 3.098], [2.979, 1.099, 10.003], [9.616, 6.207, 3.816], [4.575, 9.781, 1.118], [0.282, 4.016, 10.098], [7.159, 7.463, 3.167], [6.266, 2.095, 3.779], [2.943, 3.18, 3.734], [9.933, 9.926, 7.304], [4.167, 6.474, 5.017], [0.246, 0.698, 9.883], [8.917, 4.163, 8.295], [0.78, 5.374, 7.682], [4.676, 8.574, 9.198], [9.647, 1.534, 5.911], [3.491, 8.897, 6.46], [8.147, 0.301, 3.669], [4.496, 0.678, 7.87], [0.647, 2.711, 7.777], [5.832, 9.798, 3.496], [7.972, 4.033, 3.326], [1.307, 7.815, 3.044], [9.613, 8.637, 2.179], [7.689, 6.789, 9.183], [2.811, 5.347, 2.101], [6.6, 4.858, 10.385], [5.87, 2.289, 1.072]], "Ti": [[4.537, 8.137, 0.343], [8.224, 6.908, 4.845], [6.603, 4.064, 4.529], [3.925, 5.341, 6.706], [0.177, 5.794, 6.056]]}}, "structure_relaxed_by_dft": {"cubic_cell_side_angstrom": 10.572, "positions_angstrom": {"Al": [[3.305, 10.485, 5.668], [2.115, 4.683, 3.57], [4.434, 2.309, 3.991], [0.844, 1.859, 6.208], [3.294, 8.225, 8.084], [6.507, 0.439, 4.532], [2.033, 1.742, 2.954], [9.717, 3.964, 3.631], [8.25, 0.194, 7.352], [9.82, 1.006, 4.215], [2.295, 7.026, 1.737], [9.946, 6.753, 2.159], [7.947, 8.528, 9.494], [10.021, 8.98, 5.784], [0.203, 9.731, 8.871], [1.71, 4.032, 8.544], [7.127, 6.437, 0.378], [2.847, 0.47, 8.357], [1.374, 4.362, 0.937], [8.981, 3.049, 6.757], [4.128, 9.828, 2.817], [1.582, 1.004, 0.458], [0.59, 9.311, 2.879]], "Hf": [[7.662, 9.252, 2.347], [5.303, 6.506, 3.215], [9.682, 2.483, 9.525], [2.532, 7.669, 5.101], [7.666, 2.022, 2.068], [5.572, 2.128, 6.858], [6.938, 4.739, 8.389]], "La": [[4.631, 4.092, 0.609], [5.731, 0.622, 10.058], [10.01, 6.161, 9.513]], "O": [[8.945, 6.28, 6.427], [0.734, 6.279, 1.035], [1.727, 5.591, 5.002], [1.062, 1.652, 4.448], [8.379, 8.597, 5.279], [6.945, 0.632, 6.229], [9.737, 8.542, 9.601], [9.579, 2.258, 3.032], [1.957, 9.414, 8.594], [10.026, 3.988, 5.463], [7.104, 8.34, 0.495], [2.881, 9.577, 4.204], [2.952, 6.721, 7.224], [3.7, 1.045, 2.864], [8.591, 2.731, 0.483], [2.612, 4.462, 10.071], [2.791, 7.664, 0.18], [8.499, 1.748, 8.095], [3.073, 3.87, 7.385], [1.699, 2.537, 1.349], [4.617, 0.979, 5.257], [7.406, 9.904, 8.63], [7.286, 3.444, 6.272], [7.59, 0.244, 1.11], [2.137, 0.767, 6.722], [6.577, 5.849, 4.951], [5.879, 2.983, 8.628], [4.865, 3.512, 5.467], [0.641, 7.717, 5.947], [5.422, 6.509, 1.07], [3.888, 7.907, 2.554], [5.388, 5.565, 7.469], [0.589, 4.392, 2.716], [8.72, 6.164, 1.051], [1.306, 0.088, 1.982], [10.554, 9.934, 4.407], [5.371, 4.514, 3.041], [2.951, 1.072, 9.969], [9.573, 6.151, 3.835], [4.593, 9.807, 1.051], [0.312, 3.995, 10.064], [7.115, 7.413, 3.119], [6.254, 2.094, 3.794], [2.934, 3.184, 3.712], [9.87, 9.891, 7.3], [4.064, 6.396, 4.839], [0.227, 0.687, 9.858], [8.894, 4.148, 8.284], [0.756, 5.369, 7.698], [4.673, 8.474, 9.155], [9.61, 1.517, 5.915], [3.515, 8.964, 6.482], [8.141, 0.308, 3.674], [4.517, 0.724, 7.886], [0.628, 2.699, 7.772], [5.828, 9.769, 3.479], [7.964, 4.037, 3.337], [1.364, 7.732, 3.111], [9.634, 8.581, 2.23], [7.663, 6.78, 9.135], [2.877, 5.376, 2.122], [6.662, 4.822, 10.316], [5.882, 2.276, 1.096]], "Ti": [[4.509, 8.113, 0.36], [8.143, 6.866, 4.823], [6.569, 4.059, 4.486], [3.91, 5.25, 6.573], [0.11, 5.743, 6.074]]}}, "run_times": ["melt and quench on the learned potential PET-MAD-S 1.6 (with VASP's single points, to correct its pressure), 6 runs (101 to 104 atoms): 3,740 to 7,496 s each on 4 vCPUs (AMD EPYC, Intel Xeon).", "r²SCAN+rVV10 relaxation in VASP, 6 runs (101 to 104 atoms): 313 to 564 s each on 16 vCPUs (AMD EPYC, Intel Xeon).", "r²SCAN response to a field in VASP, 4 runs (101 to 104 atoms): 1,589 to 2,294 s each on 16 vCPUs (AMD EPYC).", "r²SCAN+rVV10 force constants in VASP, 4 runs (101 to 104 atoms): 588 to 1,061 s each on 16 vCPUs (AMD EPYC, Intel Xeon).", "r²SCAN+rVV10 elastic constants in VASP, 6 runs (101 to 104 atoms): 1,023 to 1,742 s each on 16 vCPUs (AMD EPYC).", "HSE06 levels in VASP, 4 runs (101 to 104 atoms): 195 to 281 s each on 16 vCPUs (AMD EPYC, Intel Xeon).", "r²SCAN optical spectrum in VASP, 4 runs (101 to 104 atoms): 538 to 629 s each on 16 vCPUs (AMD EPYC, Intel Xeon)."]}